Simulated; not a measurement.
{"formula": "BaCa3Ir", "space_group": "Pm-3m", "property": "Bader charges", "method": {"name": "r²SCAN, with Bader's analysis of the density", "program": "our DFT code", "known_error": "In our tests on over 100 crystals, our DFT code's and VASP's mean charges of an element differed by 0.01 e in the median, and by about 0.3 e at most, in perchlorates, where our DFT code's match a calculation with all the electrons."}, "notes": ["A Bader charge is not an oxidation state: in a salt it's usually smaller, and in an alloy it also counts how the atoms share the space.", "Our own script averages the atoms' charges, and gives any maximum of the density on a bond between two like atoms of a non-metal or metalloid to those atoms.", "The values leave out spin–orbit coupling.", "The remaining notes are on the crystal's structure and ground state.", "r²SCAN can give a metal moments that are too large, or that the real one lacks, and can choose the wrong order."], "caution": "Some of these results are doubtful; see the notes after them.", "values": {"mean_charges_e": null}, "structure": {"cell": {"a": 5.688}, "sites": [["Ba", "1a", 0, 0, 0], ["Ca", "3c", 0, 0.5, 0.5], ["Ir", "1b", 0.5, 0.5, 0.5]], "relaxed_in": "r²SCAN", "starting_structure": "a calculated one from the Alexandria database"}, "ground_state": {"method": "r²SCAN", "program": "our DFT code", "energy_above_hull_meV_per_atom": 63, "magnetic_order": "antiferromagnetic"}, "notes_on_the_results": {"notes": ["A run for this analysis departs from the ground state's: a moment differs by 0.18 μB. So one of the two isn't converged, or they are in different states. For that reason its figures, which follow, don't count as the crystal's values.", "Bader charges, in e, as each element's mean: Ba +0.73, Ca +1.07 and Ir −3.93.", "The atoms' regions have mean volumes, in Å³, of: Ba 42.9, Ca 21.5 and Ir 76.6.", "The remaining notes are on the crystal's structure and ground state.", "In its magnetic order, a distortion shifts atoms by up to 0.02 Å, which is averaged out in the structure that is given."]}, "run_times": {"this_property": ["Our DFT code, r²SCAN single point with Bader charges, 2 runs (20 atoms, 256 k-points, spin-polarised): 2.3 to 2.5 min each on 16 vCPUs (AMD EPYC)."]}}